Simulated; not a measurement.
{"formula": "TlS", "space_group": "I4/mcm", "property": "relaxed structure and ground state", "method": {"name": "rVV10", "program": "VASP 6.6.1", "in_general": "The crystal is relaxed with density functional theory in VASP, a plane-wave PAW code, using rVV10, a nonlocal van der Waals functional, with spin. DFT starts from a learned potential's guess (PET-MAD or PET-OMat) where that lies near the starting structure, and from the starting structure too where the guess goes far. A few collinear magnetic orders are tried wherever a moment survives, and the relaxation keeps the starting symmetry unless such an order lowers it. All this is at 0 K, for perfectly ordered crystals, without zero-point energy, spin–orbit coupling or a Hubbard U. VASP gives the energies, forces and stresses, and our own optimiser moves the atoms and the cell, with the stress corrected for the finite cutoff.", "caveats": ["Spin–orbit coupling, which is left out, may narrow or close this gap. In our tests on 202 insulators with thallium, pooled over methods from PBE and r²SCAN to hybrids and G₀W₀, it took 0.15 eV off the gap in the median, and up to 1.0."]}, "values": {"volume_Å3_per_atom": 27.13, "density_g_per_cm3": 7.24, "formation_energy_eV_per_atom": -0.244, "band_gap_eV": 0.29, "least_direct_gap_eV": 0.88, "magnetic_order": "none"}, "structure": {"cell": {"a": 7.878, "c": 6.994}, "sites": [["Tl", "4a", 0, 0, 0.25], ["Tl", "4b", 0, 0.5, 0.25], ["S", "8h", 0.1761, 0.6761, 0]], "relaxed_in": "rVV10", "starting_structure": "a measured one from the Crystallography Open Database", "before_relaxation": {"space_group": "I4/mcm", "cell": {"a": 7.786, "c": 6.8}, "sites": [["Tl", "4a", 0, 0, 0.25], ["Tl", "4b", 0, 0.5, 0.25], ["S", "8h", 0.179, 0.679, 0]]}}, "measured": ["Measured at an unlisted temperature: a = 7.786 Å and c = 6.800 Å (Hahn and Klingler, Zeitschrift für anorganische und allgemeine Chemie 260, 110, 1949; COD 1538054). The relaxed volume is 5.3% larger. In the measured cell, the relaxed fractional coordinates put every atom within 0.04 Å of its measured place."], "notes_on_the_results": {"notes": ["Relaxed TlS: space group I4/mcm, 8 atoms in the primitive cell, 27.13 Å³ per atom, 7.24 g/cm³", "Neighbours: Tl1 has 8 S at 3.39 Å and 2 Tl at 3.50 Å. Tl2 has 4 S at 2.63 Å [TlS₄ tetrahedron, angles 97 to 116°]. S has 6 Tl (2 at 2.63 and 4 at 3.39 Å, the nearest two 83° apart).", "Formation energy: −0.244 eV per atom, from hcp Tl (space group P6_3/mmc) and orthorhombic S₈ (space group Fddd).", "Magnetism: no moments survive from a start with parallel spins.", "Band gap (rVV10): 0.29 eV, indirect, from the zone-boundary point k = (1, 0, 0) to a point near k = (0.5, 0.5, 0.26). The least direct gap is 0.88 eV, at a point near k = (0, 0, 0.86). Spin–orbit coupling, which is left out, may narrow or close this gap. In our tests on 202 insulators with thallium, pooled over methods from PBE and r²SCAN to hybrids and G₀W₀, it took 0.15 eV off the gap in the median, and up to 1.0. Here k is in the reciprocal axes of the conventional cell."]}, "run_times": {"this_calculation": ["VASP, rVV10 single point (8 atoms, 3×3×3 k-mesh, spin-polarised, light settings): 31 s on 16 vCPUs (Intel Xeon).", "The learned potential PET-OMat, finite-difference Hessian to precondition DFT's relaxation, 2 runs (8 atoms): 12 to 13 s each on 4 vCPUs (AMD EPYC).", "VASP, rVV10 relaxation, 2 runs (8 atoms): 71 s (3×3×3 k-mesh, 4 steps) and 98 s (5×5×5 k-mesh, 3 steps) on 16 vCPUs.", "VASP, rVV10 single point with band energies (8 atoms, 5×5×5 k-mesh, bands at 154 k-points): 2.4 min on 16 vCPUs (Intel Xeon).", "Together these used 93 vCPU-minutes."]}}